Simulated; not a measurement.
{"formula": "TaV2Mn3", "space_group": "P4/mmm", "property": "Bader charges", "method": {"name": "r²SCAN, with Bader's analysis of the density", "program": "our DFT code", "known_error": "In our tests on over 100 crystals, our DFT code's and VASP's mean charges of an element differed by 0.01 e in the median, and by about 0.3 e at most, in perchlorates, where our DFT code's match a calculation with all the electrons."}, "notes": ["Sites are numbered by element in the order of the structure's list, and are given only where an element's atoms differ by 0.05 e or more.", "A Bader charge is not an oxidation state: in a salt it's usually smaller, and in an alloy it also counts how the atoms share the space.", "Our own script averages the atoms' charges, and gives any maximum of the density on a bond between two like atoms of a non-metal or metalloid to those atoms.", "Electrons between the atoms, as in an electride, count as an atom's unless the density has a maximum there.", "The values leave out spin–orbit coupling.", "The remaining notes are on the crystal's structure and ground state.", "r²SCAN can give a metal moments that are too large, or that the real one lacks, and can choose the wrong order.", "r²SCAN's large moments on V made several metals' volumes over 5% too large in our tests."], "values": {"mean_charges_e": {"Ta": 0.31, "V": 0.58, "Mn": -0.49}, "charges_of_unlike_sites_e": {"Mn1": -0.55, "Mn2": -0.46}, "mean_basin_volumes_Å3": {"Ta": 17.2, "V": 11.5, "Mn": 14.5}}, "structure": {"cell": {"a": 2.955, "c": 9.58}, "sites": [["Ta", "1a", 0, 0, 0], ["V", "2g", 0, 0, 0.3415], ["Mn", "1d", 0.5, 0.5, 0.5], ["Mn", "2h", 0.5, 0.5, 0.1905]], "relaxed_in": "r²SCAN", "starting_structure": "a calculated one from the Alexandria database"}, "ground_state": {"method": "r²SCAN", "program": "our DFT code", "energy_above_hull_meV_per_atom": 40, "magnetic_order": "antiferromagnetic"}, "run_times": {"this_property": ["Our DFT code, r²SCAN single point with Bader charges (12 atoms, 512 k-points, spin-polarised): 34 s on 16 vCPUs (AMD EPYC)."]}}